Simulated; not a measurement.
{"formula": "ZrTiW4", "space_group": "F-43m", "property": "electric field gradients and quadrupole couplings", "method": {"name": "r²SCAN", "program": "dft", "known_error": "In our tests on 74 crystals, 83 quadrupole couplings of various elements lay typically 10% from the measured ones, and within 25% four times in five, though small ones can be far off."}, "notes": ["The gradients are for atoms at rest. Vzz is the tensor's principal value of largest size.", "Spin–orbit coupling is left out, which can move the gradients at and beside W. In our tests it moved some heavy elements' by next to nothing, and Bi's in Bi₂Se₃ by over half.", "We haven't compared a gradient at W with measurement, so the known error doesn't cover it."], "caution": "Some of these results are doubtful; see the notes after them.", "structure": {"cell": {"a": 7.54}, "sites": [["Zr", "4a", 0, 0, 0], ["Ti", "4c", 0.25, 0.25, 0.25], ["W", "16e", 0.6249, 0.6249, 0.6249]], "relaxed_in": "r²SCAN", "starting_structure": "a calculated one from the Materials Project"}, "values": {"sites": {"Zr": {"Vzz_1e21_V_per_m2": 0.0}, "Ti": {"Vzz_1e21_V_per_m2": 0.0}, "W": {"Vzz_1e21_V_per_m2": -13.0, "asymmetry": 0.0, "Vzz_axis": "along ⟨111⟩"}}}, "ground_state": {"method": "r²SCAN", "program": "dft", "energy_above_hull_meV_per_atom": 65, "magnetic_order": "none"}, "notes_on_the_results": {"notes": ["At W, a coarser mesh of k-points changes the gradient by 6%.", "Among the atoms of W, Vzz lies along 4 different directions.", "By Löwdin's projections, W's d orbitals hold 5.09 electrons, and dxy + dx²−y² − (dxz + dyz)/2 − dz² is −0.07, with z along the axis of Vzz. These counts move charge from anions to cations, so they compare only between sites with like neighbours, and to about 0.03 electron. A positive imbalance makes Vzz more positive, but uneven p orbitals, which aren't counted, often outweigh it."]}, "run_times": {"this_property": ["r²SCAN single point with electric field gradients, 2 runs (6 atoms): 9 s (12×12×12 k-mesh) and 15 s (16×16×16 k-mesh) on 4 vCPUs (AMD EPYC).", "r²SCAN single point (6 atoms, 1,024 k-points): 7 s on 4 vCPUs (AMD EPYC).", "Together these used 2.1 vCPU-minutes."]}}